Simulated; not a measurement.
{"formula": "TlAlS2", "space_group": "C2/c", "property": "electric field gradients and quadrupole couplings", "method": {"name": "r²SCAN+rVV10", "program": "dft", "known_error": "In our tests on 74 crystals, 83 quadrupole couplings of various elements lay typically 10% from the measured ones, and within 25% four times in five, though small ones can be far off."}, "notes": ["The gradients are for atoms at rest. Vzz is the tensor's principal value of largest size. A coupling is the size of eQVzz/h, for the isotope's tabulated quadrupole moment Q (Stone, IAEA, INDC(NDS)-0833, 2021). A site's number counts its element's sites in the structure's order.", "Spin–orbit coupling is left out, which can move the gradients at and beside Tl. In our tests it moved some heavy elements' by next to nothing, and Bi's in Bi₂Se₃ by over half.", "We haven't compared a gradient at Tl1 and Tl2 with measurement, so the known error doesn't cover it.", "The remaining notes are on the crystal's structure and ground state.", "The gap in r²SCAN+rVV10 is typically 20 to 30% too narrow, by our tests.", "With spin–orbit coupling a gap in r²SCAN+rVV10 is usually too narrow, so it needn't be nearer the real one than the gap without."], "caution": "Some of these results are doubtful; see the notes after them.", "values": {"sites": {"Tl1": {"Vzz_1e21_V_per_m2": -3.43, "asymmetry": 0.46}, "Tl2": {"Vzz_1e21_V_per_m2": -3.25, "asymmetry": 0.33}, "Al1": {"Vzz_1e21_V_per_m2": -0.171, "asymmetry": 0.26, "Vzz_axis": "towards a neighbouring S", "isotope": "27Al", "quadrupole_coupling_size_MHz": 0.606, "highest_NQR_line_MHz": 0.179}, "Al2": {"Vzz_1e21_V_per_m2": -0.181, "asymmetry": 0.24, "Vzz_axis": "towards a neighbouring S", "isotope": "27Al", "quadrupole_coupling_size_MHz": 0.643, "highest_NQR_line_MHz": 0.191}, "S1": {"Vzz_1e21_V_per_m2": 3.96, "asymmetry": 0.81, "isotope": "33S", "quadrupole_coupling_size_MHz": 6.65, "highest_NQR_line_MHz": 3.67}, "S2": {"Vzz_1e21_V_per_m2": 3.96, "asymmetry": 0.84, "isotope": "33S", "quadrupole_coupling_size_MHz": 6.64, "highest_NQR_line_MHz": 3.69}, "S3": {"Vzz_1e21_V_per_m2": -6.12, "asymmetry": 0.59, "isotope": "33S", "quadrupole_coupling_size_MHz": 10.3, "highest_NQR_line_MHz": 5.42}, "S4": {"Vzz_1e21_V_per_m2": -5.62, "asymmetry": 0.87, "isotope": "33S", "quadrupole_coupling_size_MHz": 9.43, "highest_NQR_line_MHz": 5.28}, "S5": {"Vzz_1e21_V_per_m2": 3.96, "asymmetry": 0.82, "isotope": "33S", "quadrupole_coupling_size_MHz": 6.64, "highest_NQR_line_MHz": 3.67}}}, "structure": {"cell": {"a": 10.259, "b": 10.257, "c": 15.133, "beta": 99.88}, "sites": [["Tl", "8f", 0.0361, 0.1881, 0.3886], ["Tl", "8f", 0.2155, 0.439, 0.1131], ["Al", "8f", 0.102, 0.1886, 0.6632], ["Al", "8f", 0.1453, 0.4357, 0.8378], ["S", "4e", 0, 0.4344, 0.25], ["S", "4e", 0, 0.9419, 0.25], ["S", "8f", 0.0437, 0.3124, 0.9287], ["S", "8f", 0.2062, 0.0631, 0.5748], ["S", "8f", 0.246, 0.1884, 0.2488]], "relaxed_in": "r²SCAN+rVV10", "starting_structure": "a calculated one from the Materials Project"}, "ground_state": {"method": "r²SCAN+rVV10", "program": "dft", "energy_above_hull_meV_per_atom": 0, "magnetic_order": "none"}, "notes_on_the_results": {"notes": ["By Löwdin's projections, Al1's p orbital along the axis of Vzz holds 0.54 electrons, and the two across it 0.54 each on average; Al2's p orbital along the axis of Vzz holds 0.54 electrons, and the two across it 0.54 each on average. These counts move charge from anions to cations, so they compare only between sites with like neighbours, and to about 0.03 electron. In our tests an imbalance of under 0.2 electron followed the gradient poorly.", "Where the asymmetry is near 1, Vzz's sign and axis say little.", "The remaining notes are on the crystal's structure and ground state.", "Learned potentials relaxed some other structures of this formula and put them higher, and DFT didn't calculate them, so one may still be lower."]}, "run_times": {"this_property": ["r²SCAN+rVV10 single point with electric field gradients (32 atoms, 48 k-points): 17 s on 16 vCPUs (AMD EPYC).", "r²SCAN+rVV10 single point (32 atoms, 48 k-points): 32 s on 16 vCPUs (AMD EPYC).", "Together these used 13 vCPU-minutes."]}}